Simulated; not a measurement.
{"formula": "KY3F10", "space_group": "Fm-3m", "property": "point defect", "of": {"defect": "Zr on Y's site"}, "method": {"name": "r²SCAN supercell at one k-point, searched from several starting structures in PBEsol, corrected for its size, and set against HSE06's band edges", "program": "VASP 6.6.1, with our DFT code for the band edges and the permittivity, and pydefect 0.10.1 for the correction"}, "notes": ["Where Zr has a partly filled d or f shell, its levels are less sure, since r²SCAN misplaces such a shell.", "The remaining notes are on the crystal's structure and ground state.", "The gap of a halide in r²SCAN is typically 25 to 35% too narrow, by our tests."], "caution": "Some of these results are doubtful; see the notes after them.", "structure": {"cell": {"a": 11.54}, "sites": [["K", "8c", 0.25, 0.25, 0.25], ["Y", "24e", 0.2599, 0, 0], ["F", "32f", 0.3879, 0.3879, 0.3879], ["F", "48h", 0, 0.1659, 0.1659]], "relaxed_in": "r²SCAN", "starting_structure": "a measured one from the Crystallography Open Database"}, "values": {"host_band_gap_eV": 9.16, "stable_charges": [1, 0, -1, -3], "further_charges_may_be_stable": true, "transition_levels": [{"charges": "+1/0", "above_valence_band_eV": 7.11, "below_conduction_band_eV": 2.06}, {"charges": "0/-1", "above_valence_band_eV": 8.22, "below_conduction_band_eV": 0.95}, {"charges": "-1/-3", "above_valence_band_eV": 8.61, "below_conduction_band_eV": 0.55}], "formation_energy_with_fermi_level_at_valence_band_top_eV": {"+1": -6.54, "0": 0.57, "-1": 8.78, "-2": 17.44, "-3": 26.0}, "formation_energy_with_fermi_level_in_mid_gap_eV": -1.96, "growth_for_these_energies": {"favours_the_defect": "most", "chemical_potentials_from_elements_at_0_K_eV": {"Zr": 0.0, "Y": -2.55}, "in_equilibrium_with": ["elemental Zr", "solid YF₃ from the Materials Project", "solid KZrF₅ from the Materials Project"]}, "unpaired_electrons": {"+1": 0, "0": 1, "-1": 0, "-3": 0}, "capture_of_a_carrier": {"charge_before": 0, "captures": "hole", "zero_phonon_line_eV": 7.11, "relaxation_energy_eV": 1.56, "mean_phonon_energy_meV": 54, "huang_rhys_factor": 28.9, "classical_barrier_to_nonradiative_capture_eV": 4.94, "emission_peak_if_radiative_eV": 5.55, "emission_width_at_300_K_eV": 0.77}}, "ground_state": {"method": "r²SCAN", "program": "our DFT code", "energy_above_hull_meV_per_atom": 0, "magnetic_order": "none"}, "notes_on_the_results": {"notes": ["Charges from +1 to −3 were calculated, in a supercell of 112 atoms whose images lie 11.5 Å apart. There, at one mean-value k-point, away from Γ, VASP relaxed 19 defect structures with PBEsol, and then, with r²SCAN, the best at each charge that the defect held. A relaxation stops, often at its first step in the second functional, once it is predicted to gain under 4 meV more in the first or 8 meV in the second, and that gain is counted. One that runs out of steps may have up to 50 meV left. The size correction (after Kumagai and Oba) uses a static permittivity of 9.4.", "Aligned by the mean electrostatic potential, HSE06's valence-band top lies 1.06 eV below r²SCAN's, and its conduction-band bottom 0.46 eV above r²SCAN's, whose gap is 7.64 eV with the supercell's settings. Unless it is said below, a deep level stays put while those edges move, so its depth changes by that edge's shift.", "The level (−1/−3) takes more than one electron at once, but there the charge −2 lies 0.05 eV higher, so near that a negative U isn't shown.", "At a charge of +1, it has 8 F at 2.06 to 2.22 Å, where Y had 8 F at 2.20 to 2.35 Å. At a charge of 0, with one unpaired electron and 89% of the atoms' spin on one Zr, it has 8 F at 2.14 to 2.33 Å, where Y had 8 F at 2.20 to 2.35 Å. At a charge of −1, it has 8 F at 2.10 to 2.45 Å, where Y had 8 F at 2.20 to 2.35 Å. At a charge of −3, it has 8 F at 2.10 to 2.51 Å, where Y had 8 F at 2.20 to 2.35 Å, and lies 0.3 Å off the site.", "At a charge of 0 the defect can capture a hole from the valence-band top, which frees 7.11 eV. The atoms then move, by 2.0 amu^½ Å in mass-weighted distance, and give 1.56 eV to phonons, so the emission peaks at 5.55 eV. Of that relaxation, 0.57 eV is the correction for the cell's size, mostly for the ions' polarisation beyond it. The motion and its forces are only those within the cell. By the forces that set off that motion, the phonons' mean energy is 54 meV, and so the Huang–Rhys factor is 29. That makes the band 0.68 eV wide at half its height in the cold, and 0.77 eV at 300 K. The two states' parabolas cross 4.9 eV up, which is the classical barrier to capture without light. Any error in HSE06's gap passes into these energies. Stiff modes rule the phonons' mean energy, so the Huang–Rhys factor is a lower bound. This isn't the light of a transition within Zr's own d or f shells, which wasn't calculated. The hole is taken from its band's edge, though by this method it first traps itself in this crystal, by 1.94 eV, which would lower the zero-phonon line by as much. In our tests in GaN, this method's emission peaks were 0.15 to 0.9 eV too low.", "F₂ is taken as no richer than at 1000 K and 1 bar, and all else is at 0 K. With the Fermi level less than 6.54 eV above the valence-band top, or less than 0.50 eV below the conduction-band bottom, its energy is below zero, so it would form until it had pushed the Fermi level back.", "By this method, the last electron at a charge of −1 and −3 is bound hardly more deeply, if at all, than one that traps itself in the perfect crystal, which gains 1.15 eV with its self-interaction avoided. So it may belong or pass to the host, and those charges may not be stable. Each charge's spin was chosen at a k-point that splits degenerate levels, and in PBEsol unless another came close there, so a higher one may be the true one. Only the nearest neighbours are listed, so longer bonds may be left out. HSE06 often makes so wide a gap too narrow, by a few tenths of an eV or, in the widest, by over 2 eV, so levels may lie further from one edge or both than is given, and one just inside the true gap may be missed. The edges' error also passes into the formation energies of charged states, and of those with a shallow or localised carrier."], "on_the_method": {"known_error": "Twenty donors' levels were 0.15 eV from measured ones on average, but the seven deeper than 0.1 eV were 0.4 off and the worst 1.4; formation energies were 0.5 eV off for Schottky and Frenkel pairs, nearly all in halides, and a like calculation of neutral oxygen vacancies was 0.8 eV off."}}, "run_times": {"this_property": ["Our DFT code, r²SCAN single point (28 atoms, 3×3×3 k-mesh): 7 s on 4 vCPUs (AMD EPYC).", "Our DFT code, HSE06 single point (28 atoms, 16 k-points): 31 s on 16 vCPUs (AMD EPYC).", "Our DFT code, r²SCAN single point with band energies (28 atoms, 4×4×4 k-mesh, bands at 4 k-points): 10 s on 4 vCPUs (AMD EPYC).", "Our DFT code, r²SCAN DFPT Γ-point phonons, permittivity and Born charges with their ground state (28 atoms, 3×3×3 k-mesh, further k-points of its own for the field's response): 38 s on 16 vCPUs (AMD EPYC).", "pydefect, finite-size charge corrections, 22 runs: 2 to 4 s each on 4 vCPUs, summing to 62 s.", "Its runs, timed or not, include those on the perfect crystal, and any on an element, but not those behind its hull of competing phases."]}}